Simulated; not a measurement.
{"material": "amorphous B₅₄Mg₄₆ oxynitride with 21% N", "family": "silicate glasses and oxynitrides", "design": {"base": "B", "second": "Mg", "second_percent": 46, "third": null, "third_percent": 0, "fourth": null, "fourth_percent": 0, "nitrogen": 21}, "nominal_atomic_percent": {"B": 25.12, "Mg": 21.4, "N": 11.23, "O": 42.24}, "method": "One cell of this glass, which learned potentials quenched from the melt and DFT then relaxed. One cell's values scatter about the glass's. Springs kept the hot anions from pairing. So fast a quench leaves more disorder than a real glass has, and the composition may really crystallise or unmix. VASP then calculated the cells in r²SCAN+rVV10 at one k-point, without spin. A cell counts as relaxed if no force is over 0.15 eV/Å. A learned potential proposes how the ions follow a strain or a field, and directions in which it slides are pinned. That can leave one cell's modulus a fifth too high. The moduli are Voigt's averages, an upper bound. Neighbours are counted within 1.32 times the cation's usual distance to its three nearest anions, and their means are over the cations. The mean bond length averages each kind of bond's median. The formation energy is from the elements' crystals and molecules, whose runs had their own cutoff and k-meshes, with no correction. The electrons' responses are plain r²SCAN's. The spectrum is of independent electrons on a finer mesh, with the empty bands raised by HSE06's shift. Tauc's line is fitted where α is 30,000 to 200,000 per cm, and no gap is given where it ends well below the cells' lowest transitions. The index is at 633 nm, from ε∞ in a finite field, with that spectrum's dispersion.", "check_against_measurements": {"summary": "Against measurements on dense films and bulk glasses of oxides and oxynitrides, this method's mean error, and its root-mean-square error in a change, were: density 1% low and 5% (45 cases); Young's modulus 18% low and 21% (29 cases); index 1% high and 3% (34 cases); dielectric constant κ 3% low and 37% (76 cases); Tauc gap 13% low and 23% (31 cases, and 1 with no value). Over amorphous materials of all sorts, they were 1% high and 2% for 50 bond lengths, and 1% high and 13% for 53 coordination numbers. No formation energy or thermal conductivity was compared.", "properties": {"density": {"bar": "met", "least_change_taken_as_resolved": "12%"}, "Young's modulus": {"bar": "missed, with an error in a change of 21% (23% among films), against a bar of 11% and 64% for predicting no change", "least_change_taken_as_resolved": "26%"}, "refractive index": {"bar": "missed, with an error in a change of 4.1% among films, against a bar of 3.5% and 19% for predicting no change", "least_change_taken_as_resolved": "7%"}, "dielectric constant κ": {"bar": "missed, with an error in a change of 37% (45% among films), against a bar of 15% and 90% for predicting no change", "least_change_taken_as_resolved": "57%"}, "Tauc gap": {"bar": "missed, with an error in a change of 23%, against a bar of 9% and 39% for predicting no change", "least_change_taken_as_resolved": "26%"}, "mean bond length": {"bar": "missed, with an error in a change of 2.7% among films, against a bar of 2% and 22% for predicting no change", "least_change_taken_as_resolved": "4%"}, "mean coordination number": {"bar": "missed, with an error in a change of 13% (15% among films), against a bar of 10% and 69% for predicting no change", "least_change_taken_as_resolved": "17%"}}}, "atoms_in_the_cell": {"B": 25, "Mg": 21, "N": 11, "O": 42}, "density_g_per_cm3": 2.471, "youngs_modulus_gpa": 88.872, "mean_coordination": 3.913, "mean_bond_length_angstrom": 1.782, "formation_energy_ev_per_atom": -2.338, "static_dielectric_constant": 6.82, "refractive_index": 1.649, "tauc_gap_ev": 5.6, "bulk_modulus_gpa": 72.394, "shear_modulus_gpa": 34.303, "electronic_dielectric_constant": 2.667, "hse06_gap_between_levels_at_gamma_ev": 4.578, "failures": [], "structure_from_the_learned_potential": {"cubic_cell_side_angstrom": 10.268, "positions_angstrom": {"B": [[1.618, 3.716, 7.177], [3.453, 4.91, 5.761], [1.002, 9.706, 3.808], [7.932, 9.395, 7.968], [2.829, 6.54, 0.597], [9.072, 5.59, 4.743], [8.701, 0.712, 9.766], [6.654, 6.28, 1.912], [5.683, 5.571, 6.736], [6.954, 1.655, 1.18], [9.129, 6.018, 2.245], [1.168, 7.845, 8.968], [2.034, 2.902, 4.947], [7.74, 5.471, 8.451], [5.673, 1.531, 5.625], [7.968, 4.964, 0.404], [1.669, 6.264, 6.951], [1.841, 4.655, 1.468], [3.342, 4.273, 3.293], [4.339, 0.337, 1.156], [4.099, 2.025, 9.527], [2.087, 9.945, 6.206], [7.831, 0.548, 3.332], [6.68, 9.675, 0.366], [4.62, 7.203, 5.27]], "Mg": [[10.218, 3.508, 10.083], [5.077, 4.267, 0.707], [2.672, 4.909, 8.998], [5.314, 3.229, 7.736], [0.357, 1.445, 7.74], [5.214, 2.138, 2.953], [9.96, 2.399, 5.003], [8.94, 7.813, 10.056], [5.476, 7.516, 0.159], [2.162, 1.562, 2.174], [5.574, 9.042, 2.686], [8.669, 8.021, 3.496], [7.977, 3.529, 6.689], [7.422, 7.402, 6.709], [5.033, 10.042, 7.553], [1.376, 5.507, 4.325], [3.709, 6.885, 2.998], [3.997, 10.229, 4.618], [10.216, 8.36, 6.073], [7.908, 0.631, 5.987], [0.966, 8.418, 1.559]], "N": [[1.514, 2.65, 6.264], [2.962, 3.985, 4.686], [7.535, 0.634, 0.323], [5.583, 6.901, 6.249], [2.382, 4.974, 6.893], [6.732, 4.965, 7.582], [4.117, 0.439, 2.545], [2.473, 5.213, 2.625], [1.683, 6.969, 8.181], [6.706, 5.542, 0.685], [5.263, 9.636, 0.597]], "O": [[8.608, 6.782, 5.227], [1.434, 3.4, 1.196], [4.714, 4.603, 6.423], [9.062, 4.919, 1.257], [3.949, 6.184, 10.165], [9.822, 5.65, 3.503], [0.602, 8.531, 9.886], [1.038, 6.724, 5.849], [8.708, 1.017, 4.231], [3.606, 6.237, 5.004], [5.52, 7.021, 2.19], [8.864, 9.872, 8.871], [9.086, 4.365, 5.315], [9.665, 1.653, 9.674], [8.464, 9.095, 6.707], [9.071, 1.954, 6.751], [6.639, 9.149, 8.164], [4.525, 8.238, 4.332], [4.68, 1.881, 4.809], [7.738, 6.366, 2.737], [1.136, 10.103, 2.507], [7.256, 8.425, 0.381], [8.317, 4.504, 9.382], [7.128, 1.529, 2.586], [7.439, 9.515, 3.223], [6.465, 2.39, 6.333], [2.735, 7.628, 1.393], [6.121, 2.622, 0.857], [0.048, 8.813, 4.165], [4.031, 3.444, 9.455], [1.387, 2.343, 3.87], [9.639, 7.259, 1.693], [0.961, 9.885, 6.948], [3.369, 9.875, 6.577], [4.719, 1.465, 8.469], [5.956, 0.183, 5.777], [3.571, 1.318, 0.346], [4.433, 3.86, 2.605], [1.978, 10.046, 4.759], [1.731, 5.62, 0.399], [8.278, 6.72, 8.456], [1.099, 3.615, 8.46]]}}, "structure_relaxed_by_dft": {"cubic_cell_side_angstrom": 10.259, "positions_angstrom": {"B": [[1.62, 3.715, 7.174], [3.462, 4.891, 5.753], [0.999, 9.696, 3.794], [7.946, 9.386, 7.968], [2.832, 6.537, 0.592], [9.066, 5.598, 4.77], [8.702, 0.694, 9.77], [6.642, 6.287, 1.913], [5.676, 5.566, 6.753], [6.954, 1.674, 1.146], [9.117, 6.009, 2.265], [1.18, 7.867, 8.927], [2.035, 2.893, 4.941], [7.74, 5.487, 8.461], [5.673, 1.54, 5.634], [7.97, 4.956, 0.422], [1.695, 6.263, 6.931], [1.823, 4.652, 1.455], [3.333, 4.264, 3.283], [4.325, 0.332, 1.145], [4.075, 2.028, 9.516], [2.088, 9.913, 6.2], [7.812, 0.574, 3.322], [6.664, 9.659, 0.346], [4.618, 7.202, 5.284]], "Mg": [[10.204, 3.492, 10.071], [5.075, 4.282, 0.695], [2.671, 4.913, 8.984], [5.312, 3.233, 7.742], [0.364, 1.433, 7.744], [5.205, 2.144, 2.945], [9.953, 2.39, 5.012], [8.936, 7.809, 10.057], [5.474, 7.498, 0.145], [2.135, 1.57, 2.154], [5.555, 9.036, 2.668], [8.634, 8.026, 3.499], [7.989, 3.516, 6.712], [7.404, 7.423, 6.71], [5.018, 10.018, 7.563], [1.367, 5.472, 4.311], [3.703, 6.882, 3.015], [4.008, 10.222, 4.622], [10.198, 8.322, 6.06], [7.899, 0.631, 5.986], [0.966, 8.4, 1.553]], "N": [[1.505, 2.645, 6.262], [2.959, 3.974, 4.679], [7.526, 0.628, 0.313], [5.561, 6.911, 6.295], [2.406, 4.966, 6.893], [6.72, 4.96, 7.617], [4.115, 0.445, 2.536], [2.46, 5.196, 2.612], [1.716, 6.998, 8.14], [6.713, 5.554, 0.682], [5.246, 9.623, 0.573]], "O": [[8.597, 6.796, 5.247], [1.42, 3.391, 1.182], [4.737, 4.582, 6.399], [9.048, 4.891, 1.297], [3.951, 6.181, 10.135], [9.812, 5.663, 3.526], [0.608, 8.5, 9.88], [1.038, 6.696, 5.823], [8.686, 1.044, 4.23], [3.62, 6.226, 4.99], [5.5, 7.023, 2.178], [8.88, 9.837, 8.883], [9.078, 4.372, 5.343], [9.67, 1.638, 9.686], [8.471, 9.095, 6.698], [9.069, 1.934, 6.762], [6.646, 9.165, 8.164], [4.541, 8.239, 4.341], [4.69, 1.885, 4.801], [7.721, 6.369, 2.754], [1.133, 10.094, 2.49], [7.246, 8.408, 0.383], [8.348, 4.525, 9.388], [7.117, 1.557, 2.563], [7.411, 9.529, 3.219], [6.473, 2.388, 6.351], [2.74, 7.614, 1.409], [6.129, 2.643, 0.796], [0.031, 8.813, 4.156], [4.014, 3.45, 9.446], [1.377, 2.326, 3.861], [9.629, 7.248, 1.689], [0.953, 9.864, 6.938], [3.37, 9.848, 6.581], [4.698, 1.464, 8.456], [5.948, 0.182, 5.787], [3.544, 1.322, 0.344], [4.424, 3.853, 2.581], [1.989, 10.009, 4.747], [1.729, 5.619, 0.381], [8.288, 6.736, 8.444], [1.094, 3.626, 8.462]]}}, "run_times": ["melt and quench on the learned potential PET-MAD-S 1.6 (with VASP's single points, to correct its pressure), 6 runs (99 to 103 atoms): 5,793 to 6,206 s each on 4 vCPUs (AMD EPYC).", "r²SCAN+rVV10 relaxation in VASP, 6 runs (99 to 103 atoms): 186 to 431 s each on 16 vCPUs (AMD EPYC).", "r²SCAN response to a field in VASP, 4 runs (99 to 103 atoms): 377 to 859 s each on 16 vCPUs (AMD EPYC, Intel Xeon).", "r²SCAN+rVV10 force constants in VASP, 4 runs (99 to 103 atoms): 336 to 541 s each on 16 vCPUs (AMD EPYC).", "r²SCAN+rVV10 elastic constants in VASP, 6 runs (99 to 103 atoms): 519 to 1,370 s each on 16 vCPUs (AMD EPYC, Intel Xeon).", "HSE06 levels in VASP, 4 runs (99 to 103 atoms): 72 to 138 s each on 16 vCPUs (AMD EPYC, Intel Xeon).", "r²SCAN optical spectrum in VASP, 4 runs (99 to 103 atoms): 350 to 516 s each on 16 vCPUs (AMD EPYC)."]}